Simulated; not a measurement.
{"formula": "Y5Pd4Zn", "space_group": "P4/mmm", "property": "Bader charges", "method": {"name": "r²SCAN, with Bader's analysis of the density", "program": "our DFT code", "known_error": "In our tests on over 100 crystals, our DFT code's and VASP's mean charges of an element differed by 0.01 e in the median, and by about 0.3 e at most, in perchlorates, where our DFT code's match a calculation with all the electrons."}, "notes": ["Sites are numbered by element in the order of the structure's list, and are given only where an element's atoms differ by 0.05 e or more.", "A Bader charge is not an oxidation state: in a salt it's usually smaller, and in an alloy it also counts how the atoms share the space.", "Our own script averages the atoms' charges, and gives any maximum of the density on a bond between two like atoms of a non-metal or metalloid to those atoms.", "Electrons between the atoms, as in an electride, count as an atom's unless the density has a maximum there."], "structure": {"cell": {"a": 3.513, "c": 17.545}, "sites": [["Y", "1a", 0, 0, 0], ["Y", "2g", 0, 0, 0.1989], ["Y", "2g", 0, 0, 0.3969], ["Pd", "2h", 0.5, 0.5, 0.0998], ["Pd", "2h", 0.5, 0.5, 0.2999], ["Zn", "1d", 0.5, 0.5, 0.5]], "relaxed_in": "r²SCAN", "starting_structure": "a calculated one from the Alexandria database"}, "values": {"mean_charges_e": {"Y": 1.62, "Pd": -1.68, "Zn": -1.36}, "charges_of_unlike_sites_e": {"Y1": 1.66, "Y2": 1.65, "Y3": 1.57, "Pd1": -1.65, "Pd2": -1.71}, "mean_basin_volumes_Å3": {"Y": 15.9, "Pd": 27.7, "Zn": 26.2}}, "ground_state": {"method": "r²SCAN", "program": "our DFT code", "energy_above_hull_meV_per_atom": 28, "magnetic_order": "none"}, "run_times": {"this_property": ["Our DFT code, r²SCAN single point with Bader charges (10 atoms, 392 k-points): 29 s on 4 vCPUs (AMD EPYC)."]}}